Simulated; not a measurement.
{"formula": "GaTe", "space_group": "C2/m", "property": "sound speeds, the Debye temperature, and rough estimates of the thermal conductivity", "method": {"name": "Christoffel's equation for sound, starting from the crystal as relaxed in r²SCAN+D4", "program": "dft", "run_in": "r²SCAN+D4", "by_quantity": ["Debye temperature, longitudinal speed of sound, transverse speed of sound: r²SCAN+D4, from the elastic constants"], "in_general": "The elastic constants, from strained cells in the ground state's own method, give the speeds and the Debye temperature. Cahill's model gives the conductivity of a glass, and Slack's formula a rough one for the crystal, with no scattering calculated and the anharmonicity guessed from Poisson's ratio. In our test on 51 measured crystals, with r²SCAN's elastic constants, Slack's was typically off by a factor of 2.6, either way. The ground state's own program gives the stresses. Our own scripts fit the elastic constants to them, and apply the published formulas."}, "values": {"longitudinal_sound_speed_of_a_polycrystal_in_km/s": 2.77, "shear_sound_speed_of_a_polycrystal_in_km/s": 1.63, "Debye_mean_of_the_sound_speeds_in_km/s": 1.69, "highest_sound_speed_in_any_direction_in_km/s": 3.84, "lowest_sound_speed_in_any_direction_in_km/s": 1.06, "acoustic_impedance_of_a_polycrystal_in_MRayl": 14.8, "Debye_temperature_from_the_elastic_constants_in_K": 160, "least_lattice_thermal_conductivity_at_300_K_by_Cahill's_model_in_W/(m_K)": 0.33, "lattice_thermal_conductivity_at_300_K_by_Slack's_formula_in_W/(m_K)": 1.3}, "structure": {"cell": {"a": 17.701, "b": 4.086, "c": 10.586, "beta": 105.65}, "sites": [["Ga", "4i", 0.0628, 0, 0.0826], ["Ga", "4i", 0.2609, 0, 0.6983], ["Ga", "4i", 0.3621, 0, 0.5835], ["Te", "4i", 0.0415, 0, 0.3247], ["Te", "4i", 0.3385, 0, 0.326], ["Te", "4i", 0.3457, 0, 0.9474]], "relaxed_in": "r²SCAN+D4", "starting_structure": "a measured one from the Crystallography Open Database"}, "notes_on_the_results": {"notes": ["Sound, from the elastic constants by the DFT code's r²SCAN+D4: in a polycrystal 2.77 km/s lengthwise and 1.63 in shear, from a bulk modulus of 22.1 GPa, a shear modulus of 14.1 GPa and a density of 5.33 g/cm³. Its acoustic impedance is 14.8 MRayl.", "The three waves' speeds in km/s are 2.34, 1.77 and 1.36 along a; 3.84, 2.13 and 1.06 along b; 3.08, 1.33 and 1.30 along c. Over all directions they range from 1.06 to 3.84.", "Debye temperature: 160 K, from a mean speed of 1.69 km/s, which is over the single crystal's directions and weights the slowest waves most.", "Cahill's model gives 0.33 W/(m K) at 300 K for the conductivity that its lattice would have as a glass, which is roughly the least that it could have.", "Slack's formula gives 1.3 W/(m K) at 300 K, for 12 atoms in the primitive cell and a Grüneisen parameter of 1.44, which is only guessed from Poisson's ratio, 0.24. No scattering of phonons was calculated.", "A scan of these strained cells with the program dftd4 found no sharp step in D4."]}, "run_times": {"this_calculation": ["r²SCAN+D4 relaxation in a fixed cell for the elastic constants, 9 runs (12 atoms, 60 k-points): from 31 s to 1.9 min (both of those: 5 steps) on 16 vCPUs (Intel Xeon), summing to 10 min.", "dftd4, D4 dispersion coefficients under strain (12 atoms): 1 s on 4 vCPUs (Intel Xeon).", "Together these used 2.8 vCPU-hours."]}}